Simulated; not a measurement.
{"formula": "Rb2AgBaCl5", "space_group": "Cmc2_1", "property": "relaxed structure and formation energy", "method": {"name": "r²SCAN+rVV10", "program": "dft"}, "notes": ["A learned potential took the relaxation's first steps, and DFT finished it. No distortion of lower symmetry was looked for, except any that an order of spins or orbitals brings, so the crystal may be unstable against one.", "The hull is built from a list of measured and predicted phases of these elements, in the same method. Most of those were relaxed by a learned potential and then loosely by DFT, which in a few left the potential's cell as it was.", "In our tests the cohesive energies of 22 transition metals missed by 0.4 eV per atom on average, and a compound carries its elements' errors in proportion.", "A label such as Rb1 counts that element's sites, in the structure's order.", "The formation energy is relative to bcc Rb, fcc Ag, bcc Ba and Cl₂ molecules.", "Our list of phases has no other structure of this formula, so none was compared.", "r²SCAN+rVV10 puts Cu's and Ag's filled d levels too high, so such a compound's gap is typically 1 to 2 eV too narrow, and can close."], "values": {"formation_energy_eV_per_atom": -2.135, "energy_above_hull_meV_per_atom": 46, "cohesive_energy_eV_per_atom": 3.65, "band_gap_eV": 3.55, "gap_is_direct": true, "least_direct_gap_eV": 3.55, "density_g_per_cm3": 3.58, "volume_Å3_per_atom": 30.62, "magnetic_order": "none", "dimensions_of_bonding": 3, "is_polar": true, "nearest_neighbours_Å": {"Ag–Cl": 2.53, "Ba–Cl": 3.03, "Rb–Cl": 3.24}, "neighbours": {"Rb1 and Rb2": "8 Cl at 3.24 to 3.56 Å", "Ag": "4 Cl (1 at 2.53, 2 at 2.57 and 1 at 2.75 Å) [AgCl₄, with angles of 96, 100, 115 and 124°]", "Ba": "6 Cl (1 at 3.03, 4 at 3.04 and 1 at 3.06 Å) [BaCl₆ octahedron, angles 82 to 100°]", "Cl1": "2 Ag at 2.57 Å (124° apart), 1 Ba at 3.06 Å and 2 Rb at 3.36 and 3.56 Å", "Cl2 and Cl3": "2 Ba at 3.04 Å (96° apart) and 3 Rb at 3.41 to 3.47 Å", "Cl4": "1 Ag at 2.75 Å, 1 Ba at 3.03 Å and 4 Rb (2 at 3.35 and 2 at 3.42 Å)", "Cl5": "1 Ag at 2.53 Å and 4 Rb (2 at 3.24 and 2 at 3.26 Å)"}, "shortest_distances_of_other_pairs_Å": {"Rb–Ag": 3.94}, "lowest_mixture_of_other_formulas": [{"formula": "Rb2AgCl3", "space_group": "Pnma", "share_of_atoms": 0.667, "formation_energy_eV_per_atom": -1.755, "structure_is_from": "the Materials Project"}, {"formula": "BaCl2", "space_group": "Pnma", "share_of_atoms": 0.333, "formation_energy_eV_per_atom": -3.03, "structure_is_from": "the Materials Project"}], "energy_above_that_mixture_meV_per_atom": 46}, "structure": {"cell": {"a": 4.522, "b": 18.629, "c": 13.084}, "sites": [["Rb", "4a", 0, 0.1141, 0], ["Rb", "4a", 0, 0.1167, 0.3808], ["Ag", "4a", 0, 0.4903, 0.2119], ["Ba", "4a", 0, 0.2007, 0.6871], ["Cl", "4a", 0, 0.0413, 0.6309], ["Cl", "4a", 0, 0.296, 0.0313], ["Cl", "4a", 0, 0.2983, 0.3418], ["Cl", "4a", 0, 0.3634, 0.6863], ["Cl", "4a", 0, 0.4932, 0.4048]], "relaxed_in": "r²SCAN+rVV10", "before_relaxation": {"source": "a calculated one from the Alexandria database", "space_group": "Cmc2_1", "cell": {"a": 4.564, "b": 19.091, "c": 13.909}, "sites": [["Rb", "4a", 0, 0.1096, 0], ["Rb", "4a", 0, 0.1215, 0.3803], ["Ag", "4a", 0, 0.4928, 0.2194], ["Ba", "4a", 0, 0.202, 0.6831], ["Cl", "4a", 0, 0.0421, 0.6411], ["Cl", "4a", 0, 0.2919, 0.0337], ["Cl", "4a", 0, 0.299, 0.3309], ["Cl", "4a", 0, 0.3629, 0.684], ["Cl", "4a", 0, 0.4973, 0.4022]]}}, "notes_on_the_results": {"notes": ["Through its 4 Cl, Ag shares corners with 2 Ag (Ag–Cl–Ag 124°) and 3 Ba. Through its 6 Cl, Ba shares edges with 2 Ba, and corners with 3 Ag. That count leaves out Rb.", "No moments survive from a start with parallel spins.", "The band gap is direct, at Γ."], "on_the_method": {"known_error": "On compounds with a large volume per atom in our tests, it missed measured formation enthalpies by 0.06 eV per atom and volumes by 1.7% on average. Its competing phases and elements may have used any of our builds. Put on one zero, their energies agreed within 0.13 meV per atom in nine of ten, but about one magnetic run in fifty ended in another state."}}, "run_times": {"relaxation_and_ground_state": ["The learned potential PET-MAD, first guess at the structure, which DFT may not use (18 atoms): 9 s on 4 vCPUs (Intel Xeon).", "r²SCAN+rVV10 single point (18 atoms, 20 k-points, spin-polarised): 60 s on 4 vCPUs (Intel Xeon).", "r²SCAN+rVV10 single point (18 atoms, 80 k-points): 22 s on 16 vCPUs (Intel Xeon).", "r²SCAN+rVV10 relaxation (18 atoms, 20 k-points, 7 steps): 21 s on 16 vCPUs (Intel Xeon).", "r²SCAN+rVV10 single point with band energies (18 atoms, 20 k-points, bands at 48 k-points): 19 s on 16 vCPUs (Intel Xeon).", "r²SCAN+rVV10 single point with band energies (18 atoms, 20 k-points, bands at 4 k-points): 26 s on 4 vCPUs (Intel Xeon).", "Together these used 23 vCPU-minutes."]}}